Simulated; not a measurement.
{"material": "amorphous Ge₂₄Se₇₆", "family": "selector and phase-change alloys", "design": {"base": "Se", "second": "Ge", "second_percent": 24, "third": null, "third_percent": 0, "fourth": null, "fourth_percent": 0}, "nominal_atomic_percent": {"Ge": 24.0, "Se": 76.0}, "method": "One cell of this glass, which learned potentials quenched from the melt and DFT then relaxed. One cell's values scatter about the glass's. The melts were cooled under a load, which was chosen to bring six trial glasses near their measured densities. So fast a quench leaves more disorder than a real glass has, and the composition may really crystallise or unmix. VASP then calculated the cells in r²SCAN+rVV10 at one k-point, without spin. A cell counts as relaxed if no force is over 0.15 eV/Å. A learned potential proposes how the ions follow a strain or a field, and directions in which it slides are pinned. That can leave one cell's modulus a fifth too high. The moduli are Voigt's averages, an upper bound. Neighbours are counted within 0.4 Å of the sum of their covalent radii but not across four-membered rings, and their means are over the atoms. The mean bond length averages each kind of bond's median. The formation energy is from the elements' crystals and molecules, whose runs had their own cutoff and k-meshes, with no correction. The electrons' responses are plain r²SCAN's. The spectrum is of independent electrons on a finer mesh, with the empty bands raised by HSE06's shift. Tauc's line is fitted where α is 100,000 to 400,000 per cm. The index is at 1550 nm, from that spectrum alone. The index leaves out the defects' absorption, below the Tauc gap or under 0.25 eV in r²SCAN. A nearly gapless cell's index can be a fifth from the others'.", "check_against_measurements": {"summary": "Against measurements on chalcogenide films and glasses, this method's mean error, and its root-mean-square error in a change, were: density 3% low and 4% (32 cases, and 1 with no value); Young's modulus 14% low and 20% (32 cases); index 7% high and 11% (18 cases); dielectric constant κ 4% high and 24% (8 cases, and 2 with no value); Tauc gap 22% low and 29% (27 cases). Over amorphous materials of all sorts, they were 1% high and 2% for 50 bond lengths, and 1% high and 13% for 53 coordination numbers. Between like materials the Tauc gap did no better than predicting no change. There were too few cases to judge dielectric constant κ. No formation energy or thermal conductivity was compared.", "properties": {"density": {"bar": "met", "least_change_taken_as_resolved": "10%"}, "Young's modulus": {"bar": "missed, with an error in a change of 20%, against a bar of 13% and 44% for predicting no change", "least_change_taken_as_resolved": "22%"}, "refractive index": {"bar": "missed, with an error in a change of 11%, against a bar of 3.5% and 22% for predicting no change", "least_change_taken_as_resolved": "13%"}, "mean bond length": {"bar": "missed, with an error in a change of 2.7% among films, against a bar of 2% and 22% for predicting no change", "least_change_taken_as_resolved": "4%"}, "mean coordination number": {"bar": "missed, with an error in a change of 13% (15% among films), against a bar of 10% and 69% for predicting no change", "least_change_taken_as_resolved": "17%"}}, "failed": {"Tauc gap, between like materials": "an error in a change of 29%, against a bar of 9% and 24% for predicting no change"}}, "atoms_in_the_cell": {"Ge": 24, "Se": 76}, "density_g_per_cm3": 4.141, "youngs_modulus_gpa": 13.877, "mean_coordination": 2.48, "mean_bond_length_angstrom": 2.373, "formation_energy_ev_per_atom": -0.135, "static_dielectric_constant": 7.317, "refractive_index": 2.424, "tauc_gap_ev": 1.977, "bulk_modulus_gpa": 9.64, "shear_modulus_gpa": 5.506, "electronic_dielectric_constant": 5.848, "hse06_gap_between_levels_at_gamma_ev": 2.03, "failures": [], "structure_from_the_learned_potential": {"cubic_cell_side_angstrom": 14.588, "positions_angstrom": {"Ge": [[9.227, 12.184, 2.034], [11.469, 4.134, 4.925], [13.994, 5.31, 2.777], [9.22, 3.347, 0.222], [8.608, 10.053, 4.203], [4.081, 7.512, 3.439], [11.884, 13.754, 4.973], [10.841, 5.302, 11.194], [9.889, 5.274, 7.783], [11.761, 1.705, 11.622], [3.622, 3.726, 10.958], [2.961, 3.455, 14.394], [4.476, 7.787, 6.927], [8.26, 8.292, 6.711], [1.623, 13.389, 2.27], [4.603, 1.931, 7.995], [13.52, 14.126, 10.611], [6.715, 11.656, 11.613], [9.29, 10.05, 13.748], [1.801, 2.575, 2.58], [13.395, 11.901, 8.068], [6.041, 13.35, 8.068], [12.636, 8.949, 13.184], [3.726, 12.365, 0.304]], "Se": [[6.28, 13.802, 12.626], [12.594, 13.577, 2.634], [13.058, 1.023, 5.886], [1.881, 6.596, 8.802], [1.735, 8.088, 3.39], [4.573, 9.231, 5.05], [1.216, 3.467, 8.16], [8.258, 13.734, 8.995], [11.995, 8.512, 0.884], [5.342, 8.146, 1.517], [5.794, 14.079, 5.829], [7.319, 2.991, 1.624], [13.203, 0.222, 12.833], [0.194, 8.892, 6.55], [3.51, 5.717, 6.295], [0.571, 7.052, 1.632], [13.756, 7.064, 12.158], [12.584, 1.387, 9.434], [8.283, 10.649, 6.484], [9.633, 8.419, 0.837], [9.517, 1.0, 11.988], [7.387, 5.257, 2.179], [1.164, 13.567, 10.065], [4.166, 2.263, 12.756], [6.543, 7.425, 8.084], [4.656, 11.157, 10.439], [9.289, 4.196, 9.778], [5.507, 11.047, 8.256], [8.152, 4.454, 12.977], [12.155, 11.665, 6.092], [1.026, 4.199, 4.128], [2.513, 2.012, 6.823], [4.522, 0.027, 9.399], [12.841, 4.089, 1.059], [12.493, 2.218, 3.912], [10.667, 9.381, 11.919], [12.455, 6.805, 10.236], [8.558, 11.701, 10.108], [1.557, 0.591, 3.82], [11.862, 4.104, 7.239], [9.258, 14.494, 2.687], [1.48, 2.838, 10.38], [9.891, 1.101, 14.296], [5.222, 3.844, 9.238], [2.015, 13.995, 0.011], [1.167, 10.082, 14.538], [6.007, 6.19, 0.435], [8.379, 7.704, 4.417], [0.049, 6.706, 7.089], [3.898, 5.922, 11.829], [9.411, 6.414, 12.721], [0.603, 13.444, 7.794], [5.948, 13.232, 0.265], [9.507, 14.137, 4.982], [9.141, 3.739, 4.553], [10.231, 7.631, 7.89], [4.867, 5.484, 4.393], [2.442, 5.675, 13.646], [13.974, 9.705, 8.645], [10.673, 10.878, 3.378], [9.883, 12.252, 14.348], [12.182, 3.828, 12.51], [7.033, 9.791, 13.04], [10.582, 4.812, 1.534], [3.471, 11.935, 2.627], [6.393, 1.696, 6.432], [8.035, 4.794, 6.355], [2.942, 8.618, 8.585], [14.344, 12.027, 2.82], [12.327, 6.245, 4.167], [4.021, 3.011, 1.857], [3.242, 10.448, 13.517], [0.776, 2.647, 0.424], [14.022, 10.916, 13.157], [12.186, 12.252, 10.077], [7.181, 11.123, 2.634]]}}, "structure_relaxed_by_dft": {"cubic_cell_side_angstrom": 14.589, "positions_angstrom": {"Ge": [[9.154, 12.247, 2.073], [11.458, 4.124, 4.901], [14.001, 5.302, 2.773], [9.283, 3.383, 0.241], [8.61, 10.046, 4.197], [4.062, 7.528, 3.427], [11.928, 13.752, 4.968], [10.823, 5.369, 11.194], [9.888, 5.23, 7.78], [11.716, 1.781, 11.594], [3.519, 3.685, 10.887], [2.98, 3.39, 14.368], [4.499, 7.769, 6.93], [8.287, 8.268, 6.719], [1.58, 13.391, 2.255], [4.587, 1.787, 7.896], [13.509, 14.237, 10.561], [6.794, 11.65, 11.669], [9.286, 10.083, 13.846], [1.815, 2.576, 2.584], [13.426, 11.921, 8.072], [6.142, 13.237, 8.041], [12.614, 8.934, 13.244], [3.692, 12.357, 0.286]], "Se": [[6.274, 13.802, 12.615], [12.561, 13.577, 2.615], [13.088, 1.037, 5.873], [1.801, 6.783, 8.977], [1.704, 8.097, 3.431], [4.609, 9.228, 5.05], [1.413, 3.623, 7.966], [8.204, 13.821, 9.174], [11.986, 8.515, 0.954], [5.365, 8.122, 1.502], [6.01, 13.966, 5.777], [7.343, 2.963, 1.582], [13.222, 0.343, 12.793], [0.135, 8.876, 6.495], [3.512, 5.711, 6.297], [0.556, 7.077, 1.646], [13.72, 7.046, 12.218], [12.457, 1.424, 9.364], [8.344, 10.637, 6.494], [9.626, 8.418, 0.895], [9.528, 0.981, 12.114], [7.36, 5.217, 2.196], [1.161, 13.793, 9.965], [4.016, 2.152, 12.656], [6.585, 7.362, 8.076], [4.765, 11.134, 10.478], [9.313, 4.167, 9.799], [5.727, 10.912, 8.34], [8.177, 4.407, 12.971], [12.245, 11.655, 6.053], [1.064, 4.221, 4.125], [2.414, 1.83, 6.853], [4.461, 14.423, 9.237], [12.869, 4.126, 1.005], [12.532, 2.244, 3.885], [10.66, 9.424, 11.999], [12.462, 6.872, 10.253], [8.678, 11.78, 10.218], [1.442, 0.58, 3.794], [11.844, 4.058, 7.217], [9.183, 14.542, 2.801], [1.29, 3.104, 10.24], [10.062, 1.151, 14.387], [5.162, 3.685, 9.191], [1.946, 13.954, 14.561], [1.147, 10.097, 0.046], [5.931, 6.125, 0.465], [8.411, 7.69, 4.42], [0.064, 6.71, 7.14], [3.931, 5.851, 11.791], [9.333, 6.422, 12.705], [0.541, 13.548, 7.716], [5.91, 13.235, 0.253], [9.555, 14.099, 5.067], [9.133, 3.673, 4.564], [10.271, 7.588, 7.86], [4.839, 5.486, 4.371], [2.471, 5.609, 13.605], [14.016, 9.732, 8.63], [10.638, 10.912, 3.344], [9.785, 12.328, 14.376], [12.199, 3.899, 12.48], [7.045, 9.78, 13.108], [10.597, 4.9, 1.513], [3.459, 11.974, 2.622], [6.467, 1.608, 6.41], [8.034, 4.824, 6.319], [2.983, 8.691, 8.545], [14.293, 12.012, 2.772], [12.344, 6.238, 4.189], [4.053, 2.88, 1.833], [3.215, 10.381, 13.573], [0.766, 2.701, 0.448], [14.005, 10.901, 13.235], [12.227, 12.295, 10.082], [7.131, 11.139, 2.698]]}}, "run_times": ["melt and quench on a learned NEP in LAMMPS, and an anneal on PET-MAD-S 1.6, 6 runs (100 atoms): 842 to 1,371 s each on 4 vCPUs (AMD EPYC).", "r²SCAN+rVV10 relaxation in VASP, 6 runs (100 atoms): 357 to 792 s each on 16 vCPUs (AMD EPYC, Intel Xeon).", "r²SCAN response to a field in VASP, 4 runs (100 atoms): 1,113 to 3,768 s each on 16 vCPUs (AMD EPYC, Intel Xeon).", "r²SCAN+rVV10 force constants in VASP, 4 runs (100 atoms): 443 to 735 s each on 16 vCPUs (AMD EPYC, Intel Xeon).", "r²SCAN+rVV10 elastic constants in VASP, 6 runs (100 atoms): 684 to 1,395 s each on 16 vCPUs (AMD EPYC, Intel Xeon).", "HSE06 levels in VASP, 4 runs (100 atoms): 178 to 234 s each on 16 vCPUs (AMD EPYC, Intel Xeon).", "r²SCAN optical spectrum in VASP, 4 runs (100 atoms): 435 to 684 s each on 16 vCPUs (AMD EPYC, Intel Xeon)."]}